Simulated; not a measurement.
{"film": "amorphous In–Ga–Zn oxide (In:Ga:Zn = 1:1:2)", "defect": "two H in an oxygen vacancy", "method": "Plane-wave PAW DFT in VASP 6.6.1, with the potentials In_d, Ga_d_GW, Zn, O and H, at 450 eV, in a periodic amorphous cell of about 72 metal atoms, made self-consistent at the one k-point (¼, ¼, ¼). Each run begins with a rough one in PBEsol, which in a charged cell gives a BRMIX warning, as it starts from neutral atoms. Every run is a single point at a structure that r²SCAN relaxed in our DFT code, in a cell that a learned potential had quenched. A defect's structure is a minimum from a search about one site. It needn't be the lowest there, nor its charge the stable one. The cell has one defect for about 100 O, and a uniform background cancels any charge. Its O are matched to the perfect film's by the least movement, which also names any vacant site, and a distance from the defect is from the nearest of that site and its H. r²SCAN and LAK are meta-GGAs, and HSE06 is a screened hybrid. A shift is a core electron's binding energy, as XPS sees it, less its element's mean in the perfect cell. An initial-state shift has no hole, and is that of the depth of r²SCAN's 1s level, for the metals too. A shift with the hole comes from the cost in total energy of taking an electron from one atom's O 1s, In 3d, Ga 2p or Zn 2p shell and out of the cell, while the valence electrons relax, without spin, and the atoms and the other core electrons are held. That cost less the 1s level's depth is set against its mean over eight O, or two atoms of that metal, drawn at random from the perfect cell, and the difference is added to the initial-state shift. A defect's cell is aligned with the perfect one on the levels of the half of the atoms that lie furthest from the defect. The atoms described are any hydroxyl's O, the nearest metal to any H on metal and, where electrons are trapped, the nearby metal or pair of metals whose spheres gain most s electrons in r²SCAN. Beside an H, those must also match the metals that hold the electrons in our DFT code. If that leaves no O or no metal, the most changed one is added, which is that within 4 Å whose 1s level the defect moves most, up or down. In, Ga and Zn count as bonded to O within 2.65, 2.35 and 2.5 Å, and to H within 2.45, 2.2 and 2.25, and H to O within 1.3.", "film's_making": "The film is modelled by 8 cubic, periodic and stoichiometric cells of 162 atoms, with no surface and no hydrogen of their own. A learned potential cooled each from a melt, at 30 K/ps from 1,900 to 700 K, at no pressure. Most compositions were cooled more slowly, but those like this one then tend to crystallise. r²SCAN relaxed the cells to zero pressure, though a cube keeps a shear stress of about 1 GPa, and aged them: it put a vacancy (neutral, and +2) or a proton at each O, or a hydride beside each metal atom, relaxed, undid that and relaxed again, and kept any form that was over 0.04 eV lower with no O–O or metal–metal bond. A wider search can still find lower ones. A sputtered or ALD film isn't made so, and its structure may differ.", "known_errors": "An initial-state shift can have the wrong sign beside a defect: in our first 450 or so defects, r²SCAN's hole added 0.4 to 1.0 eV at a hydroxyl, and took 0.3 to 1.0 eV from a metal with trapped electrons, 0.2 ± 0.1 from a hydride's metal and 0.1 ± 0.2 from an O beside a vacancy. Beside a charged defect that was alone, with no free carriers, the shifts would be roughly 0.2 eV higher for each positive charge and lower for each negative one, which can be 100% of them, and that isn't added. The few drawn atoms leave the zero of the shifts with a hole unsure by about 0.04 eV, or 8% of a shift of 0.5 eV. In five defects' cells, a cutoff of 600 eV or four k-points moved r²SCAN's shifts by at most 0.01 eV, or 2% of their mean size. Between gases, such shifts were within about 5% of those of PySCF with all electrons, though each metal had only two or three gases. No larger cell was tried, and no second code has repeated a film.", "lab_check": "Against hydroxyls' measured O 1s shifts in eight crystalline hydroxides and oxyhydroxides, r²SCAN's were 14% (0.16 eV) off on average, mostly too small, which passes our bar of 25%. LAK's and HSE06's were 12% off. In amorphous InGaZnO₄, ZnGa₂O₄ and ZnAl₂O₄, seven separations of O 1s from a metal's line, less the same in that metal's own oxide, were 92% (0.23 eV) off in r²SCAN, which misses that bar, though the sources themselves scatter by 0.1 to 0.3 eV. The shifts of metal–metal bonds in GaSe and InSe had the right sign and were 33% too small, but are too few for a test. No shift at a vacancy or a hydride was checked.", "series": "XPS shifts: pairs of H in oxygen vacancies in amorphous In–Ga–Zn oxide (In:Ga:Zn = 1:1:2)", "cell": {"name": "cell 2, site 126", "atoms_with_no_defect": "In18 Ga18 Zn36 O90", "side_Å": 12.79, "film's_density_g/cm³": 5.67}, "charge": "0", "hydrogen_is": "two H on metals", "metals_about_the_vacant_site_in_the_perfect_film": "In3Zn", "atoms_within_4_Å_of_the_defect_or_described_below,_by_their_numbers_in_this_cell,_xyz_in_Å": "the vacant site: 0.58 -1.85 -0.19; H 161: 0.00 0.00 0.00; H 162: 1.83 -1.92 -0.24; Zn 58: 2.20 -2.80 1.15; In 17: -0.25 0.15 -1.71; In 3: 1.55 -2.77 -1.80; Zn 41: -1.06 1.30 1.09; O 137: 0.57 -2.29 2.00; O 132: -1.62 -0.65 1.56; In 2: -1.37 -2.75 1.04; O 96: 0.00 -1.76 -2.71; O 159: -0.19 2.63 -0.15; O 131: 0.61 -4.46 -0.72; O 122: 3.01 -1.45 -2.62; O 77: 4.10 -2.59 1.04; O 144: 2.02 1.00 -1.56; Ga 35: 1.61 2.40 -0.38; O 101: 0.13 1.38 2.70; O 94: -2.28 -0.41 -1.99; O 119: -2.18 -3.36 -0.84; In 0: 4.04 0.04 -1.61; In 15: -0.37 -0.76 3.32; O 102: 2.06 -4.70 1.77; Zn 64: -1.92 -2.27 -2.52; O 149: 2.57 2.04 1.15; Zn 43: 4.72 -0.87 1.40; O 109: -2.94 1.73 0.82; Zn 37: -3.43 0.84 -0.82; O 121: 2.37 -3.99 -3.24; O 92: 0.05 0.91 -3.62; O 86: 4.69 -4.16 -1.42; O 80: -1.10 -4.66 1.83; Ga 23: 5.23 -3.85 0.30; Ga 25: 1.30 -5.77 0.45; Ga 28: 1.73 2.31 2.77", "about_this_form": ["The film doesn't go back once this defect is undone, so its changes include a lasting rearrangement."], "atoms": [{"line": "O 1s of atom 80", "is": "the most changed O within 4 Å", "neighbours_(and_how_many_O_each_metal_has)": "Zn at 1.93 Å (4 O), In at 2.08 Å (5 O), In at 2.17 Å (6 O)", "from_the_defect_Å": 3.85, "in_the_perfect_film": "Zn at 2.01 Å (4 O), Zn at 2.09 Å (4 O), In at 2.26 Å (6 O), In at 2.37 Å (6 O)", "moved_from_there_Å": 0.57, "initial-state_shift_in_r²SCAN_eV": -0.59, "of_which_the_change_from_the_perfect_film_eV": -0.57, "shift_with_the_hole_eV": {"r²SCAN": -0.81, "LAK": -0.82, "HSE06": -0.85}}, {"line": "In 3d of atom 17", "is": "the nearest metal to an H on metal", "neighbours": "O at 2.08, 2.12, 2.17 and 2.42 Å; H at 1.73 Å; nearest metal Zn at 3.05 Å", "from_the_defect_Å": 1.73, "in_the_perfect_film": "O at 2.03, 2.11, 2.11, 2.15 and 2.30 Å; nearest metal In at 3.12 Å", "moved_from_there_Å": 0.44, "initial-state_shift_in_r²SCAN_eV": 0.47, "of_which_the_change_from_the_perfect_film_eV": 0.07, "shift_with_the_hole_eV": {"r²SCAN": 0.3, "LAK": 0.31, "HSE06": 0.34}}, {"line": "Zn 2p of atom 58", "is": "the nearest metal to an H on metal", "neighbours": "O at 1.91, 1.92 and 2.00 Å; H at 1.69 Å; nearest metal In at 3.02 Å", "from_the_defect_Å": 1.69, "in_the_perfect_film": "O at 1.88, 1.89, 1.97 and 2.14 Å; nearest metal In at 3.04 Å", "moved_from_there_Å": 0.44, "initial-state_shift_in_r²SCAN_eV": 0.81, "of_which_the_change_from_the_perfect_film_eV": 0.74, "shift_with_the_hole_eV": {"r²SCAN": 0.48, "LAK": 0.44, "HSE06": 0.51}}], "other_atoms_within_4_Å": {"columns": "the atom (and its neighbours), its distance from the defect in Å, its initial-state shift in r²SCAN, and the change in that from the perfect film, in eV", "rows": ["In 3 (4 O and 1 H, was 5 O) 1.80 0.24 0.03", "Zn 41 (4 O and 1 H, was 4 O) 2.00 0.06 0.01", "O 137 (In3Zn) 2.23 -0.13 0.07", "O 132 (In2Zn2) 2.34 -0.18 -0.17", "In 2 (5 O, was 6 O) 2.48 0.21 -0.02", "O 96 (In2Zn2) 2.59 0.34 -0.06", "O 159 (GaZn2) 2.64 0.17 -0.11", "O 131 (In2Ga) 2.67 0.35 0.06", "O 122 (In3) 2.70 -0.30 -0.02", "O 77 (GaZn2, was InGaZn2) 2.70 0.38 0.12", "O 144 (In3Ga) 2.74 0.40 -0.31", "Ga 35 (4 O) 2.91 0.30 -0.04", "O 101 (InGaZn2) 3.03 0.21 -0.05", "O 94 (InZn3, was In2Zn2) 3.05 -0.09 -0.33", "O 119 (In3Zn) 3.21 0.71 0.38", "In 0 (5 O, was 6 O) 3.26 0.25 0.28", "In 15 (6 O) 3.42 -0.04 0.24", "O 102 (InGaZn2) 3.44 0.43 -0.20", "Zn 64 (4 O) 3.44 0.36 -0.43", "O 149 (Ga2Zn) 3.48 0.48 0.10", "Zn 43 (3 O, was 4 O) 3.48 0.88 0.85", "O 109 (Zn3, was Zn4) 3.51 -0.23 -0.19", "Zn 37 (4 O) 3.63 -0.30 -0.35", "O 121 (In2GaZn) 3.69 0.20 0.00", "O 92 (In2Zn2) 3.74 0.44 0.18", "O 86 (In2GaZn) 3.82 0.14 0.08", "Ga 23 (4 O) 3.96 0.06 -0.01", "Ga 25 (4 O) 3.96 -0.19 -0.12", "Ga 28 (4 O) 4.00 0.06 0.17"]}, "initial-state_shifts_in_r²SCAN_of_the_cell's_89_O": {"mean_change_from_the_perfect_film_of_the_18_within_4_Å_eV": -0.06, "greatest_eV": {"here": 0.96, "at_the_same_sites_in_the_perfect_film": 0.83}, "number_over_+0.8_eV": {"here": 3, "at_the_same_sites_in_the_perfect_film": 2}}, "mean_seconds_for_one_hole_on_16_vCPUs,_with_the_last_two_starting_from_r²SCAN's_orbitals": {"the start in PBEsol": 210, "r²SCAN": 346, "LAK": 391, "HSE06": 2224}, "run_times": ["r²SCAN ground state, with core levels and field gradients, in VASP, 2 runs (162 to 163 atoms): 608 to 749 s each on 16 vCPUs (AMD EPYC).", "single points with a core hole in r²SCAN, then LAK, then HSE06, in VASP, 3 runs (163 atoms): 2,360 to 3,991 s each on 16 vCPUs (AMD EPYC).", "LAK ground state, with core levels and field gradients, in VASP (163 atoms): 640 s on 16 vCPUs (Intel Xeon).", "HSE06 ground state, with core levels and field gradients, in VASP (163 atoms): 2,974 s on 16 vCPUs (AMD EPYC)."]}